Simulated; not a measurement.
{"material": "amorphous SiO₂/largely crystalline HfO₂ with an oxide layer of 50% La and 50% U", "family": "dipole layers between amorphous silica and largely crystalline hafnia", "design": {"dopant": "U", "codopant": "La", "share": 50}, "added_cations_1e14_per_cm2": {"La": 3.63, "U": 3.63}, "method": "Learned potentials made this structure. NEP89 quenched the two films, and PET-MAD relaxed them, and then, with every mass set to 25 u, melted the middle of the stack at 5000 K, held it at 3200 K for 4.5 ps, cooled it to 1400 K in 9 ps and then to 100 K, and relaxed it. r²SCAN at 500 eV (PAW, Γ point, dipole correction) then relaxed it for up to 12 steps, towards 0.12 eV/Å. Atoms tagged 0 stayed where the potentials put them, and those tagged 2 moved as one body. The undoped stacks' and crystalline oxides' values were calculated beforehand in the DFT code, with the same PAW files. A threshold shift is the vacuum step of a blank, which is the same stack with a layer of HfO₂, less this stack's.", "check_against_measurements": "This method missed its check: for six elements, differences between mean shifts were 0.32 V off, where 0.25 was allowed and predicting no change gives 0.44. That supports a large change's direction, and not its size. The other quantities are unchecked. No measured shift was compared for U.", "limits": "There is no silicon channel, gate metal or fixed charge, and the layer was put at the interface by hand. The potentials have no explicit long-range electrostatics. PET-MAD's energies favour large dipoles more than r²SCAN's do, so it probably exaggerates differences between layers. The slab's free faces can set its gap. The melt's height is fixed by an assumed volume for each oxide, which the added thickness mostly repeats.", "note": "This is one small glass. Its step scatters from glass to glass by 0.6 to 1.2 V, depending on the layer, so only the mean of many is a prediction. A state's shares are as the DFT code divides it among the atoms, and another division would give other shares.", "zero_of_the_shifts": "The blank only adds HfO₂ to HfO₂, which should shift nothing, yet its vacuum step lies 0.26 ± 0.05 V from that of the stack with no layer, for an unknown cause. So the zero of these shifts is unsure by about that much, and those from the blank were mostly more negative than the measured ones.", "threshold_shift_of_all_cells_V": {"mean": -0.339, "standard_error": 0.064, "cells": 125, "mean_from_the_stack_with_no_layer": -0.081}, "r2SCAN": {"vacuum_step_hafnia_less_silica_eV": -1.292, "slab_gap_eV": 2.196, "highest_filled_state_shares": {"O": 0.95, "Si": 0.0, "Hf": 0.05, "U": 0.0, "La": 0.0}, "lowest_empty_state_shares": {"O": 0.08, "Si": 0.0, "Hf": 0.0, "U": 0.91, "La": 0.0}, "threshold_shift_V": -0.398, "largest_force_left_eV_per_angstrom": 0.358, "dopants": {"La": {"effective_coordination_number": 5.49, "oxygen_bond_angstrom": 2.436, "share_of_its_oxygens_on_Si": 0.26, "share_of_its_oxygens_on_Hf": 0.53}, "U": {"effective_coordination_number": 5.28, "oxygen_bond_angstrom": 2.061, "share_of_its_oxygens_on_Si": 0.18, "share_of_its_oxygens_on_Hf": 0.55}}, "Si_O_Si_bridges": 45, "oxygens_on_one_Si": 6, "O_O_bonds": 0}, "structure_from_the_learned_potentials": {"cell_angstrom": [10.5, 10.5, 30.0], "elements": "O O O O O O O O O Si O O Si Si O Si Si Si O O O O O O O Si O O O O O Si O O O O O O O O O O Si Si Si O Si O O O Si O O O Si Si O O Si Si Si O Si O Si Si O O Si O Si Si O Hf O O O O O O O Hf Hf O O O Hf Hf O Hf O O O Hf Hf O Hf O O O Hf O O O O O O Hf O O O O Hf O O Hf O Hf Hf O O O O Hf O Hf O O O O O Hf O Hf Hf O Hf Hf O Hf O Hf O O O O O O O O O O U O O La O La La U O U O O O La U O O O", "tags": "10010001001010111010110111011000110111100011001000000010111011111011000022212112122111212112221111111212121121222111112212211211122222122122212211111111111111111111111111", "positions_angstrom": [[2.393, 2.595, 10.319], [7.977, 2.748, 6.817], [0.426, 9.484, 7.399], [0.055, 9.87, 12.151], [2.584, 2.646, 5.689], [4.185, 0.449, 6.15], [9.515, 9.741, 5.212], [1.716, 8.624, 10.613], [2.039, 4.202, 7.716], [7.746, 1.691, 8.012], [1.416, 1.868, 12.792], [6.371, 1.012, 7.556], [2.386, 1.232, 9.447], [0.568, 9.525, 5.773], [5.742, 4.755, 12.774], [5.314, 5.087, 9.573], [1.508, 5.838, 11.423], [9.56, 9.828, 8.187], [6.197, 10.452, 10.361], [1.297, 8.131, 5.275], [8.58, 5.94, 10.137], [3.776, 0.462, 9.719], [8.597, 4.931, 5.575], [8.955, 4.134, 12.261], [7.491, 2.111, 9.566], [2.275, 2.891, 11.943], [0.085, 3.268, 6.187], [10.492, 6.311, 11.825], [5.772, 6.254, 10.6], [8.351, 9.051, 7.431], [9.152, 0.88, 8.017], [5.559, 10.349, 6.808], [3.799, 2.855, 12.579], [7.75, 6.411, 12.454], [2.138, 6.81, 7.451], [1.038, 0.528, 9.972], [9.713, 9.283, 9.704], [6.292, 2.232, 11.975], [1.603, 5.727, 9.81], [9.245, 4.48, 8.159], [2.243, 1.184, 7.842], [7.773, 6.522, 7.526], [9.025, 5.605, 11.667], [3.057, 8.347, 11.535], [9.147, 3.828, 6.651], [1.614, 5.299, 5.393], [5.164, 3.417, 11.978], [8.038, 7.598, 5.19], [1.598, 0.23, 5.44], [6.657, 4.666, 8.786], [1.607, 3.85, 6.197], [4.051, 5.562, 8.709], [10.165, 6.702, 6.555], [6.602, 9.758, 5.669], [7.03, 1.255, 10.867], [1.216, 6.734, 6.116], [1.723, 4.398, 12.092], [8.764, 1.504, 17.068], [4.885, 9.785, 9.617], [2.69, 1.112, 6.272], [6.088, 6.29, 12.174], [2.74, 6.783, 11.935], [9.111, 10.359, 12.759], [4.287, 8.546, 10.464], [0.512, 9.662, 10.608], [8.066, 5.465, 8.707], [4.88, 3.806, 10.442], [8.353, 0.834, 11.705], [8.619, 6.443, 6.154], [5.19, 9.317, 8.04], [2.451, 5.576, 8.464], [8.099, 9.102, 5.82], [5.484, 3.955, 22.993], [4.015, 7.455, 24.38], [2.719, 2.208, 24.755], [6.995, 3.317, 16.1], [5.161, 9.205, 24.806], [1.491, 5.761, 21.144], [3.292, 2.313, 19.47], [8.014, 3.956, 22.803], [5.251, 1.667, 17.445], [6.601, 5.705, 23.284], [1.35, 2.208, 23.28], [6.871, 2.231, 21.234], [9.221, 5.802, 20.473], [4.619, 7.69, 19.781], [1.352, 9.207, 23.278], [0.272, 5.875, 19.212], [10.413, 2.205, 24.807], [7.07, 2.308, 17.832], [9.688, 4.949, 17.764], [2.72, 9.21, 24.753], [2.718, 5.711, 24.754], [4.015, 0.455, 24.383], [5.638, 5.877, 19.422], [9.739, 7.144, 14.545], [2.563, 3.826, 20.578], [0.775, 0.716, 19.105], [2.171, 6.77, 18.892], [3.905, 0.495, 14.836], [5.852, 5.022, 15.815], [2.765, 7.457, 22.796], [1.871, 9.043, 21.015], [5.16, 5.704, 24.806], [5.505, 7.548, 12.92], [7.969, 5.708, 24.759], [7.1, 0.266, 18.888], [9.879, 5.554, 15.877], [0.234, 3.958, 22.994], [9.177, 9.372, 20.259], [0.236, 7.457, 22.993], [10.413, 9.207, 24.806], [9.266, 7.456, 24.386], [1.237, 6.379, 16.335], [8.923, 2.273, 19.806], [5.605, 9.266, 18.895], [6.331, 9.664, 14.508], [8.015, 0.546, 20.691], [4.013, 3.954, 24.384], [8.015, 0.457, 22.801], [6.802, 5.731, 21.14], [7.971, 2.209, 24.761], [8.016, 7.456, 22.801], [8.031, 3.89, 20.665], [2.519, 9.442, 18.257], [6.602, 2.207, 23.286], [5.215, 5.5, 17.555], [10.357, 7.68, 18.301], [8.081, 8.446, 16.226], [2.764, 0.457, 22.797], [5.487, 0.457, 22.994], [9.267, 0.455, 24.384], [0.236, 0.457, 22.99], [1.35, 5.708, 23.28], [2.894, 7.283, 20.701], [5.161, 2.206, 24.81], [6.603, 9.206, 23.283], [3.95, 2.071, 16.032], [5.489, 7.456, 22.992], [9.265, 3.956, 24.387], [7.97, 9.209, 24.758], [8.158, 7.683, 20.683], [2.762, 3.957, 22.799], [10.412, 5.707, 24.808], [9.485, 0.686, 14.084], [1.261, 4.116, 19.109], [5.045, 9.121, 17.059], [1.526, 2.207, 21.25], [7.024, 7.608, 19.042], [2.031, 1.87, 16.296], [6.797, 9.257, 21.167], [5.832, 7.037, 15.293], [4.694, 8.933, 14.822], [4.026, 5.283, 20.451], [10.234, 3.753, 15.306], [9.244, 9.741, 17.725], [4.305, 10.381, 20.087], [0.274, 2.642, 17.562], [1.54, 0.196, 14.254], [1.778, 8.039, 17.208], [4.369, 3.839, 15.303], [7.823, 7.639, 14.48], [6.859, 4.021, 19.06], [3.16, 9.297, 12.823], [3.016, 8.221, 15.281], [8.538, 2.845, 14.11], [2.45, 0.495, 20.038], [7.901, 5.559, 15.278], [0.639, 9.472, 16.277], [8.268, 9.028, 12.995]]}, "structure_after_r2SCAN": {"cell_angstrom": [10.5, 10.5, 30.0], "elements": "O O O O O O O O O Si O O Si Si O Si Si Si O O O O O O O Si O O O O O Si O O O O O O O O O O Si Si Si O Si O O O Si O O O Si Si O O Si Si Si O Si O Si Si O O Si O Si Si O Hf O O O O O O O Hf Hf O O O Hf Hf O Hf O O O Hf Hf O Hf O O O Hf O O O O O O Hf O O O O Hf O O Hf O Hf Hf O O O O Hf O Hf O O O O O Hf O Hf Hf O Hf Hf O Hf O Hf O O O O O O O O O O U O O La O La La U O U O O O La U O O O", "tags": "10010001001010111010110111011000110111100011001000000010111011111011000022212112122111212112221111111212121121222111112212211211122222122122212211111111111111111111111111", "positions_angstrom": [[2.391, 2.563, 10.309], [7.977, 2.748, 6.817], [0.426, 9.484, 7.399], [-0.061, 9.886, 12.2], [2.584, 2.646, 5.689], [4.185, 0.449, 6.15], [9.515, 9.741, 5.212], [1.705, 8.649, 10.786], [2.039, 4.202, 7.716], [7.746, 1.691, 8.012], [1.431, 1.803, 12.787], [6.371, 1.012, 7.556], [2.377, 1.198, 9.446], [0.568, 9.525, 5.773], [5.858, 4.553, 12.712], [5.302, 5.05, 9.555], [1.556, 5.796, 11.441], [9.56, 9.828, 8.187], [6.214, 10.403, 10.298], [1.297, 8.131, 5.275], [8.634, 5.947, 10.112], [3.766, 0.428, 9.727], [8.597, 4.931, 5.575], [8.938, 4.08, 12.17], [7.43, 2.16, 9.528], [2.271, 2.831, 11.932], [0.085, 3.268, 6.187], [10.542, 6.261, 11.855], [5.74, 6.179, 10.633], [8.351, 9.051, 7.431], [9.152, 0.88, 8.017], [5.559, 10.349, 6.808], [3.806, 2.788, 12.55], [7.82, 6.35, 12.406], [2.138, 6.81, 7.451], [1.035, 0.497, 9.991], [9.733, 9.256, 9.702], [6.261, 2.101, 11.932], [1.625, 5.72, 9.824], [9.245, 4.48, 8.159], [2.243, 1.184, 7.842], [7.773, 6.522, 7.526], [9.081, 5.576, 11.634], [3.07, 8.323, 11.648], [9.147, 3.828, 6.651], [1.614, 5.299, 5.393], [5.153, 3.299, 11.891], [8.038, 7.598, 5.19], [1.598, 0.23, 5.44], [6.657, 4.666, 8.786], [1.607, 3.85, 6.197], [4.051, 5.562, 8.709], [10.165, 6.702, 6.555], [6.602, 9.758, 5.669], [7.024, 1.217, 10.77], [1.216, 6.734, 6.116], [1.77, 4.352, 12.094], [8.175, 1.673, 17.206], [4.867, 9.747, 9.622], [2.69, 1.112, 6.272], [6.212, 6.096, 12.155], [2.788, 6.733, 11.955], [8.975, 10.445, 12.686], [4.293, 8.553, 10.558], [0.481, 9.662, 10.671], [8.066, 5.465, 8.707], [4.875, 3.726, 10.374], [8.407, 0.854, 11.488], [8.619, 6.443, 6.154], [5.19, 9.317, 8.04], [2.451, 5.576, 8.464], [8.099, 9.102, 5.82], [4.792, 4.089, 23.076], [3.322, 7.59, 24.463], [2.026, 2.343, 24.838], [6.421, 3.515, 16.116], [4.469, 9.339, 24.888], [0.836, 5.882, 21.21], [2.592, 2.382, 19.565], [7.321, 4.091, 22.886], [4.6, 1.991, 17.516], [5.908, 5.839, 23.366], [0.658, 2.343, 23.363], [6.204, 2.388, 21.314], [8.585, 5.96, 20.548], [3.976, 7.812, 19.89], [0.659, 9.341, 23.361], [-0.372, 6.003, 19.276], [9.72, 2.339, 24.89], [6.442, 2.541, 17.851], [9.072, 5.084, 17.816], [2.027, 9.344, 24.835], [2.025, 5.846, 24.837], [3.322, 0.59, 24.466], [5.01, 6.027, 19.497], [9.26, 7.25, 14.487], [1.914, 3.957, 20.649], [0.132, 0.819, 19.118], [1.511, 6.94, 18.973], [3.598, 0.71, 14.939], [5.289, 5.257, 15.85], [2.072, 7.591, 22.878], [1.169, 9.167, 21.104], [4.467, 5.839, 24.888], [5.66, 7.264, 13.068], [7.276, 5.842, 24.842], [6.466, 0.508, 19.028], [9.254, 5.732, 15.945], [-0.458, 4.092, 23.076], [8.509, 9.525, 20.361], [-0.457, 7.592, 23.075], [9.72, 9.341, 24.888], [8.573, 7.591, 24.468], [0.582, 6.607, 16.394], [8.402, 2.452, 20.073], [5.003, 9.462, 19.196], [6.012, 9.688, 14.59], [7.428, 0.776, 20.793], [3.321, 4.089, 24.466], [7.322, 0.591, 22.884], [6.14, 5.867, 21.224], [7.278, 2.343, 24.843], [7.323, 7.59, 22.884], [7.398, 4.048, 20.781], [1.986, 9.594, 18.418], [5.909, 2.342, 23.368], [4.66, 5.604, 17.622], [9.708, 7.841, 18.397], [7.671, 8.389, 16.225], [2.072, 0.592, 22.88], [4.794, 0.592, 23.076], [8.574, 0.59, 24.467], [-0.457, 0.591, 23.072], [0.657, 5.843, 23.362], [2.244, 7.408, 20.788], [4.468, 2.34, 24.893], [5.91, 9.341, 23.366], [3.434, 2.369, 16.013], [4.796, 7.59, 23.075], [8.572, 4.09, 24.47], [7.278, 9.344, 24.841], [7.524, 7.824, 20.786], [2.069, 4.092, 22.882], [9.719, 5.842, 24.891], [9.22, 0.861, 13.988], [0.664, 4.269, 19.144], [4.666, 9.443, 17.263], [0.844, 2.342, 21.322], [6.4, 7.762, 19.145], [1.517, 2.047, 16.207], [6.111, 9.389, 21.229], [5.07, 7.307, 15.453], [4.262, 9.183, 15.15], [3.372, 5.398, 20.483], [9.651, 3.954, 15.348], [8.466, 9.86, 17.822], [3.636, 10.539, 20.278], [-0.264, 2.75, 17.584], [1.178, 0.292, 14.408], [1.098, 8.264, 17.332], [3.822, 4.131, 15.234], [7.377, 7.84, 14.378], [6.285, 4.168, 19.135], [3.196, 9.168, 13.01], [2.387, 8.757, 15.59], [8.115, 3.002, 13.991], [1.751, 0.611, 20.188], [7.299, 5.77, 15.239], [-0.028, 9.706, 16.457], [8.015, 9.198, 12.917]]}, "run_times": ["melt and quench of 2 cells with the learned potential PET-MAD, 64 runs (170 atoms): 2,102 to 7,234 s each on 4 vCPUs (AMD EPYC, Intel Xeon).", "r²SCAN relaxation, 128 runs (170 atoms): 391 to 4,549 s each on 16 vCPUs (AMD EPYC, Intel Xeon).", "HSE06 single point, 4 runs (170 atoms): 601 to 2,364 s each on 16 vCPUs (AMD EPYC, Intel Xeon)."]}